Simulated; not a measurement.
{"series": "Hyperfine couplings: oxygen vacancies in amorphous In–Ga–Zn oxides with In:Ga = 1:2", "what_changes": "Zn's share of the cations, and the rate of cooling where the members' names differ in it", "about": "These values are gathered from the members' own records, and the series may have further members that aren't given here. A pair of members is compared in the methods that have both. The methods disagree on it if two put it in opposite orders, each by more than any stated margin, and it's otherwise too close to tell if one is within that margin. Signs are counted likewise. A percentage is null where the mean size is within the margin. Agreement between methods doesn't show that they're right.", "quantities": [{"quantity": "the mean over a film of the standard deviation of the whole ESR pattern at charge +1, in mT", "methods_and_checks": ["Plane-wave PAW DFT in VASP 6.6.1, with the potentials In_d, Ga_d_GW, Zn, O and H, at 450 eV, in a periodic amorphous cell of about 72 metal atoms, made self-consistent at the one k-point (¼, ¼, ¼). Each run begins with a rough one in PBEsol, which in a charged cell gives a BRMIX warning, as it starts from neutral atoms. Every run is a single point at a structure that r²SCAN relaxed in our DFT code, in a cell that a learned potential had quenched. A defect's structure is a minimum from a search about one site. It needn't be the lowest there, nor its charge the stable one. The cell has one defect for about 100 O, and a uniform background cancels any charge. Its O are matched to the perfect film's by the least movement, which also names any vacant site, and a distance from the defect is from the nearest of that site and its H. r²SCAN and LAK are meta-GGAs, and HSE06 is a screened hybrid. A hyperfine coupling, as ESR or ENDOR sees it, is between the cell's one unpaired electron and a nucleus, with the atoms at rest, scalar relativity and no spin–orbit coupling. It has an isotropic (Fermi contact) part and a dipolar one, and its principal values include both. The core's polarisation is included for O, and left out for the metals. The nuclear g-factors are 5.586 for ¹H, −0.758 for ¹⁷O, 1.231 for ¹¹⁵In, 1.344 for ⁶⁹Ga and 0.350 for ⁶⁷Zn, from PySCF's table. An atom's spin is that within its own sphere, so the atoms' spins add up to less than one, and H's small sphere holds only about 37% of a neutral H atom's. The spread is the share of the atoms over which the spin lies, by the participation ratio of their spins' sizes. The pattern's standard deviation is that in field of all the ESR lines together, resolved splittings included, from the couplings of all the cell's In, Ga and H, taken as those isotopes, over all directions, at a g of 2 and in a much greater field. It isn't one line's width, and where one nucleus gives most of it, ESR may see separate lines. In, Ga and Zn count as bonded to O within 2.65, 2.35 and 2.5 Å, and to H within 2.45, 2.2 and 2.25, and H to O within 1.3. Such a form is almost never the stable one, and many sites have none. Of about 2,100, 99% lay over the mean of the two neighbouring charges in HSE06, and a neutral H atom by 1.7 to 3.2 eV. In eight small radicals in r²SCAN, each element's largest principal values were on average within 3% of those of PySCF with all electrons. In another, whose spin lies in a p orbital of O, r²SCAN's isotropic part there was 50% too large, and HSE06's 4%. At a Zn with spin in its d shell, the core's term that is left out can exceed the isotropic coupling. In six defects' cells in r²SCAN, four k-points moved the largest isotropic coupling by at most 3%, though in three the gap closed, so a larger cell, which wasn't tried, might not hold the electron so. LAK's and HSE06's values are at r²SCAN's structure, and would differ at their own. No second code has repeated a film. Against the largest principal values at ten nuclei, of interstitial Zn in ZnSe, H in CaF₂, muonium in MgO and the radicals ZnH, GaO and InO, HSE06's median miss was 5%, with eight within 30%, which passes our bars of 15% and three quarters. r²SCAN's was 5%, and LAK's 6%. But the only Ga and In among them, in GaO and InO, were 46 and 68% too small in HSE06, 30 and 44% in r²SCAN, and 10 and 12% in LAK. We found no measured coupling of a vacancy, or in a film. Sites with no such form, which can be most of them, give no value. Two sites that lead to one form count once, and a quantity is over those that have it in all its methods. The methods share their atoms, so they can agree on a difference that is only the sample's scatter."], "members": [{"member": "In:Ga:Zn = 1:2:0, cooled at 10 K/ps", "note": "Over 28 values, with a standard error of about 27.8. In 3, the form lies over another that a wider search found at its site. In 7, the form is shallow in r²SCAN, and may ionise in a larger cell.", "r²SCAN": 174.6, "LAK": 172.5, "HSE06": 182.5}, {"member": "In:Ga:Zn = 1:2:1, cooled at 10 K/ps", "note": "Over 34 values, with a standard error of about 32.1. In 6, the form lies over another that a wider search found at its site. In 1, the form relaxes to another structure in HSE06. In 3, the form is shallow in r²SCAN, and may ionise in a larger cell.", "r²SCAN": 188.6, "LAK": 190.3, "HSE06": 199.8}], "agreement": {"margin": 45.4, "all methods": {"on_each_member's_sign": {"agree": 2, "disagree": 0}, "on_each_pair's_order": {"agree": 0, "disagree": 0, "too_close_to_tell": 1}}, "LAK against r²SCAN": {"on_each_member's_sign": {"agree": 2, "disagree": 0}, "on_each_pair's_order": {"agree": 0, "disagree": 0, "too_close_to_tell": 1}, "mean_difference": -0.2, "mean_absolute_difference_as_percent_of_the_mean_size": 1.0, "mean_absolute_difference_in_changes_between_members_as_percent_of_their_mean_size": null}, "HSE06 against r²SCAN": {"on_each_member's_sign": {"agree": 2, "disagree": 0}, "on_each_pair's_order": {"agree": 0, "disagree": 0, "too_close_to_tell": 1}, "mean_difference": 9.55, "mean_absolute_difference_as_percent_of_the_mean_size": 5.3, "mean_absolute_difference_in_changes_between_members_as_percent_of_their_mean_size": null}}}, {"quantity": "the mean over a film of ¹¹⁵In's isotropic coupling at the metal with the most spin at charge +1, in MHz", "methods_and_checks": ["Plane-wave PAW DFT in VASP 6.6.1, with the potentials In_d, Ga_d_GW, Zn, O and H, at 450 eV, in a periodic amorphous cell of about 72 metal atoms, made self-consistent at the one k-point (¼, ¼, ¼). Each run begins with a rough one in PBEsol, which in a charged cell gives a BRMIX warning, as it starts from neutral atoms. Every run is a single point at a structure that r²SCAN relaxed in our DFT code, in a cell that a learned potential had quenched. A defect's structure is a minimum from a search about one site. It needn't be the lowest there, nor its charge the stable one. The cell has one defect for about 100 O, and a uniform background cancels any charge. Its O are matched to the perfect film's by the least movement, which also names any vacant site, and a distance from the defect is from the nearest of that site and its H. r²SCAN and LAK are meta-GGAs, and HSE06 is a screened hybrid. A hyperfine coupling, as ESR or ENDOR sees it, is between the cell's one unpaired electron and a nucleus, with the atoms at rest, scalar relativity and no spin–orbit coupling. It has an isotropic (Fermi contact) part and a dipolar one, and its principal values include both. The core's polarisation is included for O, and left out for the metals. The nuclear g-factors are 5.586 for ¹H, −0.758 for ¹⁷O, 1.231 for ¹¹⁵In, 1.344 for ⁶⁹Ga and 0.350 for ⁶⁷Zn, from PySCF's table. An atom's spin is that within its own sphere, so the atoms' spins add up to less than one, and H's small sphere holds only about 37% of a neutral H atom's. The spread is the share of the atoms over which the spin lies, by the participation ratio of their spins' sizes. The pattern's standard deviation is that in field of all the ESR lines together, resolved splittings included, from the couplings of all the cell's In, Ga and H, taken as those isotopes, over all directions, at a g of 2 and in a much greater field. It isn't one line's width, and where one nucleus gives most of it, ESR may see separate lines. In, Ga and Zn count as bonded to O within 2.65, 2.35 and 2.5 Å, and to H within 2.45, 2.2 and 2.25, and H to O within 1.3. Such a form is almost never the stable one, and many sites have none. Of about 2,100, 99% lay over the mean of the two neighbouring charges in HSE06, and a neutral H atom by 1.7 to 3.2 eV. In eight small radicals in r²SCAN, each element's largest principal values were on average within 3% of those of PySCF with all electrons. In another, whose spin lies in a p orbital of O, r²SCAN's isotropic part there was 50% too large, and HSE06's 4%. At a Zn with spin in its d shell, the core's term that is left out can exceed the isotropic coupling. In six defects' cells in r²SCAN, four k-points moved the largest isotropic coupling by at most 3%, though in three the gap closed, so a larger cell, which wasn't tried, might not hold the electron so. LAK's and HSE06's values are at r²SCAN's structure, and would differ at their own. No second code has repeated a film. Against the largest principal values at ten nuclei, of interstitial Zn in ZnSe, H in CaF₂, muonium in MgO and the radicals ZnH, GaO and InO, HSE06's median miss was 5%, with eight within 30%, which passes our bars of 15% and three quarters. r²SCAN's was 5%, and LAK's 6%. But the only Ga and In among them, in GaO and InO, were 46 and 68% too small in HSE06, 30 and 44% in r²SCAN, and 10 and 12% in LAK. We found no measured coupling of a vacancy, or in a film. Sites with no such form, which can be most of them, give no value. Two sites that lead to one form count once, and a quantity is over those that have it in all its methods. The methods share their atoms, so they can agree on a difference that is only the sample's scatter."], "members": [{"member": "In:Ga:Zn = 1:2:0, cooled at 10 K/ps", "note": "Over 7 values, with a standard error of about 629. In 3, the form lies over another that a wider search found at its site. In 2, the form is shallow in r²SCAN, and may ionise in a larger cell.", "r²SCAN": 3570.0, "LAK": 3562.0, "HSE06": 3773.0}, {"member": "In:Ga:Zn = 1:2:1, cooled at 10 K/ps", "note": "Over 8 values, with a standard error of about 658. In 2, the form is shallow in r²SCAN, and may ionise in a larger cell.", "r²SCAN": 4488.0, "LAK": 4572.0, "HSE06": 4842.0}], "agreement": {"margin": 930.0, "all methods": {"on_each_member's_sign": {"agree": 2, "disagree": 0}, "on_each_pair's_order": {"agree": 0, "disagree": 0, "too_close_to_tell": 1}}, "LAK against r²SCAN": {"on_each_member's_sign": {"agree": 2, "disagree": 0}, "on_each_pair's_order": {"agree": 0, "disagree": 0, "too_close_to_tell": 1}, "mean_difference": 38.0, "mean_absolute_difference_as_percent_of_the_mean_size": 1.1, "mean_absolute_difference_in_changes_between_members_as_percent_of_their_mean_size": null}, "HSE06 against r²SCAN": {"on_each_member's_sign": {"agree": 2, "disagree": 0}, "on_each_pair's_order": {"agree": 0, "disagree": 0, "too_close_to_tell": 1}, "mean_difference": 278.0, "mean_absolute_difference_as_percent_of_the_mean_size": 6.9, "mean_absolute_difference_in_changes_between_members_as_percent_of_their_mean_size": null}}}, {"quantity": "the mean over a film of ⁶⁹Ga's isotropic coupling at the metal with the most spin at charge +1, in MHz", "methods_and_checks": ["Plane-wave PAW DFT in VASP 6.6.1, with the potentials In_d, Ga_d_GW, Zn, O and H, at 450 eV, in a periodic amorphous cell of about 72 metal atoms, made self-consistent at the one k-point (¼, ¼, ¼). Each run begins with a rough one in PBEsol, which in a charged cell gives a BRMIX warning, as it starts from neutral atoms. Every run is a single point at a structure that r²SCAN relaxed in our DFT code, in a cell that a learned potential had quenched. A defect's structure is a minimum from a search about one site. It needn't be the lowest there, nor its charge the stable one. The cell has one defect for about 100 O, and a uniform background cancels any charge. Its O are matched to the perfect film's by the least movement, which also names any vacant site, and a distance from the defect is from the nearest of that site and its H. r²SCAN and LAK are meta-GGAs, and HSE06 is a screened hybrid. A hyperfine coupling, as ESR or ENDOR sees it, is between the cell's one unpaired electron and a nucleus, with the atoms at rest, scalar relativity and no spin–orbit coupling. It has an isotropic (Fermi contact) part and a dipolar one, and its principal values include both. The core's polarisation is included for O, and left out for the metals. The nuclear g-factors are 5.586 for ¹H, −0.758 for ¹⁷O, 1.231 for ¹¹⁵In, 1.344 for ⁶⁹Ga and 0.350 for ⁶⁷Zn, from PySCF's table. An atom's spin is that within its own sphere, so the atoms' spins add up to less than one, and H's small sphere holds only about 37% of a neutral H atom's. The spread is the share of the atoms over which the spin lies, by the participation ratio of their spins' sizes. The pattern's standard deviation is that in field of all the ESR lines together, resolved splittings included, from the couplings of all the cell's In, Ga and H, taken as those isotopes, over all directions, at a g of 2 and in a much greater field. It isn't one line's width, and where one nucleus gives most of it, ESR may see separate lines. In, Ga and Zn count as bonded to O within 2.65, 2.35 and 2.5 Å, and to H within 2.45, 2.2 and 2.25, and H to O within 1.3. Such a form is almost never the stable one, and many sites have none. Of about 2,100, 99% lay over the mean of the two neighbouring charges in HSE06, and a neutral H atom by 1.7 to 3.2 eV. In eight small radicals in r²SCAN, each element's largest principal values were on average within 3% of those of PySCF with all electrons. In another, whose spin lies in a p orbital of O, r²SCAN's isotropic part there was 50% too large, and HSE06's 4%. At a Zn with spin in its d shell, the core's term that is left out can exceed the isotropic coupling. In six defects' cells in r²SCAN, four k-points moved the largest isotropic coupling by at most 3%, though in three the gap closed, so a larger cell, which wasn't tried, might not hold the electron so. LAK's and HSE06's values are at r²SCAN's structure, and would differ at their own. No second code has repeated a film. Against the largest principal values at ten nuclei, of interstitial Zn in ZnSe, H in CaF₂, muonium in MgO and the radicals ZnH, GaO and InO, HSE06's median miss was 5%, with eight within 30%, which passes our bars of 15% and three quarters. r²SCAN's was 5%, and LAK's 6%. But the only Ga and In among them, in GaO and InO, were 46 and 68% too small in HSE06, 30 and 44% in r²SCAN, and 10 and 12% in LAK. We found no measured coupling of a vacancy, or in a film. Sites with no such form, which can be most of them, give no value. Two sites that lead to one form count once, and a quantity is over those that have it in all its methods. The methods share their atoms, so they can agree on a difference that is only the sample's scatter."], "members": [{"member": "In:Ga:Zn = 1:2:0, cooled at 10 K/ps", "note": "Over 21 values, with a standard error of about 180. In 5, the form is shallow in r²SCAN, and may ionise in a larger cell.", "r²SCAN": 1796.0, "LAK": 1866.0, "HSE06": 1831.0}, {"member": "In:Ga:Zn = 1:2:1, cooled at 10 K/ps", "note": "Over 25 values, with a standard error of about 196. In 6, the form lies over another that a wider search found at its site. In 1, the form relaxes to another structure in HSE06.", "r²SCAN": 2077.0, "LAK": 2144.0, "HSE06": 2125.0}], "agreement": {"margin": 277.0, "all methods": {"on_each_member's_sign": {"agree": 2, "disagree": 0}, "on_each_pair's_order": {"agree": 1, "disagree": 0}}, "LAK against r²SCAN": {"on_each_member's_sign": {"agree": 2, "disagree": 0}, "on_each_pair's_order": {"agree": 1, "disagree": 0}, "mean_difference": 68.5, "mean_absolute_difference_as_percent_of_the_mean_size": 3.5, "mean_absolute_difference_in_changes_between_members_as_percent_of_their_mean_size": 1.1}, "HSE06 against r²SCAN": {"on_each_member's_sign": {"agree": 2, "disagree": 0}, "on_each_pair's_order": {"agree": 1, "disagree": 0}, "mean_difference": 41.5, "mean_absolute_difference_as_percent_of_the_mean_size": 2.1, "mean_absolute_difference_in_changes_between_members_as_percent_of_their_mean_size": 4.6}}}]}